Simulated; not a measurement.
{"material": "amorphous Si₀.₈Be₀.₂O₁.₈ on GaN", "family": "amorphous insulators on GaN and silicon carbide", "design": {"channel": "GaN", "host": "Si", "guest": "Be", "share": 0.2, "nitrogen": 0}, "what": "one cell of amorphous Si₀.₈Be₀.₂O₁.₈", "formula": "Be9O81Si36", "method": "Quenched from the melt with the learned potential PET-MAD, which also gave the vibrations, and relaxed with its cell in r²SCAN (our DFT code). The gap with vibrations is from one snapshot, so its difference from the gap at rest is noisy. A gap is at Γ. It passes over one filled level for every 20 anions, and up to as many empty ones that are spread over fewer than ten atoms. The optical permittivity is from r²SCAN in VASP.", "check_against_measurements": {"summary": "Barriers for holes were compared with 18 photoemission values from three groups, mostly of simple oxides on GaN. A change of insulator within one group's values was 0.63 eV off, against 1.03 eV for predicting no change, but among the metal oxides alone it was hardly better than predicting no change. Barriers for electrons failed the same check (1.6 eV off, no better than no change), and oxynitrides, the interface's own dipole and the other properties are unchecked.", "properties": {"barrier for holes": {"bar": "missed, with an error in a change of 0.63 eV, where 0.5 was allowed and predicting no change gives 1.03", "least_change_taken_as_resolved": "0.65 eV"}}, "failed": {"barrier for electrons": "an error in a change of 1.63 eV, against a bar of 0.50 and 1.60 for predicting no change"}}, "known_limit": "Against 12 measured cases on GaN and SiC, ten of this method's conduction edges were within about 0.8 eV, as often high as low. MgO's was about 3 eV too low, and that of an oxide of Al and Ti 1.5 eV too high. So a change in the barrier for electrons between insulators was no better than predicting none.", "caveats": ["By our own rule, a cell is partly crystallised if its cations' strongest Bragg peak is over half a perfect crystal's. Glassy ones have 0.15 to 0.4 of it, and some lie between.", "The hybrid's gaps of these glasses can miss those of real films by about 2 eV either way. Silica's is 9.9 eV against a measured 8.9 (Afanas'ev and Stesmans, 2000), and MgO's barriers on GaN are 2.3 eV for holes and 0.1 for electrons, against a measured 1.2 and 2.8 (Supardan and colleagues, 2019)."], "quench_ps": 13.8, "partly_crystallised": false, "density_g_cm3": 2.383, "optical_permittivity_zz": 2.258, "gap_ev": {"r2scan": 5.761, "hse06": 6.889, "dielectric_dependent_pbe0": 9.66, "dielectric_dependent_pbe0_with_vibrations": 9.489}, "cations": {"Be": {"anions_around": 3.222, "median_bond_angstrom": 1.618}, "Si": {"anions_around": 4.0, "median_bond_angstrom": 1.619}}, "largest_force_left_ev_angstrom": 0.022, "structure_from_learned_potential": {"lattice_angstrom": [[11.929, 0.0, 0.0], [0.0, 11.929, 0.0], [0.0, 0.0, 11.929]], "sites_fractional": [["O", 0.4692, 0.162, 0.6199], ["O", 0.3619, 0.6184, 0.9109], ["O", 0.6058, 0.3033, 0.7142], ["O", 0.7165, 0.7899, 0.9898], ["Si", 0.5942, 0.9282, 0.383], ["O", 0.0617, 0.7916, 0.9894], ["O", 0.9331, 0.364, 0.0427], ["Si", 0.548, 0.3511, 0.4555], ["Be", 0.1019, 0.0602, 0.2248], ["O", 0.9718, 0.8462, 0.6903], ["O", 0.4621, 0.311, 0.0712], ["O", 0.3347, 0.908, 0.4233], ["Si", 0.568, 0.6974, 0.5143], ["Be", 0.0884, 0.3744, 0.3704], ["O", 0.3377, 0.8503, 0.2106], ["Si", 0.0835, 0.4971, 0.7657], ["O", 0.8978, 0.1531, 0.0809], ["O", 0.9628, 0.5891, 0.9984], ["O", 0.1424, 0.8637, 0.333], ["Si", 0.9147, 0.3972, 0.5829], ["O", 0.6637, 0.6156, 0.4581], ["O", 0.6496, 0.9856, 0.9318], ["O", 0.1628, 0.1408, 0.153], ["Si", 0.5512, 0.4252, 0.6907], ["O", 0.2902, 0.187, 0.9842], ["O", 0.6704, 0.317, 0.1631], ["Be", 0.0724, 0.9051, 0.0427], ["O", 0.8071, 0.4655, 0.8878], ["O", 0.3001, 0.0447, 0.8177], ["O", 0.1829, 0.6123, 0.03], ["O", 0.425, 0.2985, 0.4348], ["Si", 0.3123, 0.3716, 0.7112], ["Si", 0.0786, 0.9501, 0.4176], ["O", 0.1119, 0.0733, 0.3582], ["O", 0.8852, 0.5886, 0.4014], ["O", 0.8078, 0.9521, 0.09], ["Be", 0.2931, 0.7258, 0.6397], ["Si", 0.3712, 0.606, 0.4007], ["O", 0.3069, 0.1245, 0.4634], ["O", 0.3269, 0.2645, 0.7936], ["O", 0.0665, 0.1965, 0.9549], ["O", 0.306, 0.8364, 0.9128], ["Si", 0.7914, 0.594, 0.5], ["O", 0.112, 0.9468, 0.5483], ["Si", 0.8763, 0.9289, 0.7423], ["O", 0.4246, 0.4444, 0.734], ["O", 0.7244, 0.9576, 0.3973], ["O", 0.1742, 0.7497, 0.6145], ["Si", 0.2742, 0.827, 0.3311], ["O", 0.6003, 0.4103, 0.3493], ["Si", 0.2334, 0.9393, 0.8675], ["O", 0.8565, 0.1136, 0.4891], ["Si", 0.5492, 0.054, 0.991], ["O", 0.5713, 0.8129, 0.4458], ["Si", 0.3898, 0.7399, 0.859], ["Si", 0.8438, 0.0185, 0.3947], ["O", 0.5168, 0.0268, 0.4378], ["O", 0.6382, 0.5947, 0.954], ["O", 0.7049, 0.1238, 0.6524], ["O", 0.5168, 0.7729, 0.8959], ["O", 0.5449, 0.4439, 0.5565], ["O", 0.0236, 0.4232, 0.862], ["O", 0.6178, 0.5293, 0.175], ["Si", 0.4357, 0.9468, 0.192], ["Si", 0.7122, 0.5605, 0.8476], ["O", 0.5388, 0.7157, 0.1096], ["O", 0.0379, 0.4532, 0.283], ["Si", 0.938, 0.238, 0.9846], ["Si", 0.9193, 0.4705, 0.3413], ["O", 0.3748, 0.7421, 0.7269], ["O", 0.9012, 0.0549, 0.6977], ["O", 0.6038, 0.1413, 0.0759], ["Si", 0.1027, 0.857, 0.6529], ["O", 0.8624, 0.9295, 0.8791], ["O", 0.3124, 0.4911, 0.4233], ["Si", 0.5024, 0.6019, 0.1773], ["Si", 0.3031, 0.5485, 0.0128], ["Si", 0.7595, 0.9154, 0.9686], ["O", 0.8219, 0.6972, 0.5815], ["O", 0.152, 0.9078, 0.7681], ["O", 0.6106, 0.7213, 0.6417], ["O", 0.6308, 0.2522, 0.4988], ["O", 0.8618, 0.0731, 0.2724], ["O", 0.0889, 0.6236, 0.8239], ["O", 0.1628, 0.9947, 0.9793], ["Be", 0.3805, 0.2173, 0.5407], ["Si", 0.8927, 0.0379, 0.1467], ["O", 0.2805, 0.4188, 0.9899], ["Si", 0.7394, 0.7415, 0.6801], ["Si", 0.3576, 0.1565, 0.8631], ["O", 0.208, 0.4538, 0.739], ["O", 0.7595, 0.8739, 0.6989], ["O", 0.4367, 0.6555, 0.5147], ["Si", 0.1668, 0.1351, 0.0209], ["O", 0.3842, 0.0521, 0.2647], ["O", 0.771, 0.67, 0.7924], ["O", 0.2984, 0.3192, 0.5877], ["O", 0.8028, 0.4743, 0.5676], ["O", 0.644, 0.3216, 0.9452], ["O", 0.6344, 0.5102, 0.7519], ["O", 0.2769, 0.6992, 0.3683], ["O", 0.8526, 0.2423, 0.8823], ["Si", 0.5968, 0.2012, 0.6223], ["Be", 0.1973, 0.1728, 0.4047], ["Be", 0.3023, 0.3659, 0.4523], ["O", 0.0061, 0.4703, 0.6543], ["Si", 0.8353, 0.1457, 0.62], ["O", 0.02, 0.9777, 0.1479], ["O", 0.5541, 0.9147, 0.2529], ["O", 0.9453, 0.9286, 0.4088], ["O", 0.8828, 0.2744, 0.6331], ["O", 0.186, 0.2993, 0.3991], ["O", 0.4597, 0.9754, 0.0615], ["O", 0.4696, 0.6201, 0.307], ["Si", 0.6759, 0.4252, 0.2401], ["Be", 0.3479, 0.3206, 0.0265], ["O", 0.4841, 0.1239, 0.8933], ["O", 0.9605, 0.3828, 0.4515], ["Be", 0.7545, 0.3221, 0.8916], ["Si", 0.0765, 0.6601, 0.9603], ["Si", 0.9333, 0.4653, 0.9536], ["Si", 0.3858, 0.0335, 0.4013], ["Si", 0.5912, 0.2778, 0.06], ["Si", 0.6008, 0.7206, 0.9891], ["O", 0.3886, 0.5571, 0.1192], ["O", 0.8075, 0.4368, 0.2741]]}, "structure_after_r2scan": {"lattice_angstrom": [[11.688, 0.223, -0.049], [0.223, 11.999, -0.074], [-0.049, -0.074, 11.873]], "sites_fractional": [["O", 0.4824, 0.1765, 0.6303], ["O", 0.3659, 0.6125, 0.9145], ["O", 0.6345, 0.3076, 0.7311], ["O", 0.7169, 0.7934, 0.003], ["Si", 0.5979, 0.9243, 0.3764], ["O", 0.0544, 0.795, 0.9953], ["O", 0.912, 0.3685, 0.03], ["Si", 0.5569, 0.3484, 0.4629], ["Be", 0.0975, 0.0692, 0.2235], ["O", 0.9806, 0.8351, 0.6766], ["O", 0.4528, 0.2937, 0.0868], ["O", 0.3364, 0.9075, 0.4164], ["Si", 0.5579, 0.7061, 0.5102], ["Be", 0.0957, 0.3788, 0.3727], ["O", 0.3469, 0.8546, 0.2009], ["Si", 0.0854, 0.5006, 0.7708], ["O", 0.8806, 0.1662, 0.0833], ["O", 0.9636, 0.5902, 0.0066], ["O", 0.1461, 0.8751, 0.3148], ["Si", 0.9201, 0.3926, 0.587], ["O", 0.6486, 0.6069, 0.4733], ["O", 0.646, 0.9798, 0.9162], ["O", 0.1538, 0.148, 0.1497], ["Si", 0.5563, 0.4248, 0.7046], ["O", 0.2777, 0.1871, 0.9813], ["O", 0.6645, 0.3032, 0.174], ["Be", 0.0647, 0.9099, 0.0442], ["O", 0.8202, 0.4925, 0.8656], ["O", 0.3048, 0.0347, 0.823], ["O", 0.1847, 0.6173, 0.0353], ["O", 0.4347, 0.2965, 0.4337], ["Si", 0.3121, 0.3668, 0.7149], ["Si", 0.0843, 0.9549, 0.4104], ["O", 0.1138, 0.0806, 0.3586], ["O", 0.87, 0.5809, 0.4037], ["O", 0.8066, 0.9623, 0.0779], ["Be", 0.3223, 0.7186, 0.6246], ["Si", 0.3635, 0.6085, 0.3986], ["O", 0.3125, 0.1258, 0.4695], ["O", 0.3039, 0.2528, 0.7851], ["O", 0.0466, 0.1947, 0.9497], ["O", 0.2965, 0.8288, 0.9155], ["Si", 0.7817, 0.5848, 0.5082], ["O", 0.1197, 0.9429, 0.5404], ["Si", 0.8868, 0.9219, 0.7336], ["O", 0.4308, 0.4204, 0.7558], ["O", 0.729, 0.9464, 0.4033], ["O", 0.1962, 0.7482, 0.605], ["Si", 0.2787, 0.8308, 0.3176], ["O", 0.6155, 0.4094, 0.3631], ["Si", 0.2291, 0.9358, 0.8671], ["O", 0.858, 0.1088, 0.4914], ["Si", 0.5493, 0.0542, 0.9822], ["O", 0.5657, 0.8039, 0.4204], ["Si", 0.389, 0.7338, 0.8643], ["Si", 0.8416, 0.0175, 0.393], ["O", 0.5197, 0.0212, 0.44], ["O", 0.6453, 0.5976, 0.9615], ["O", 0.7208, 0.1237, 0.6661], ["O", 0.5124, 0.7728, 0.9122], ["O", 0.5409, 0.4344, 0.5702], ["O", 0.0348, 0.4254, 0.8689], ["O", 0.6211, 0.5178, 0.1798], ["Si", 0.439, 0.9542, 0.1854], ["Si", 0.712, 0.5766, 0.8454], ["O", 0.5457, 0.7115, 0.1252], ["O", 0.0432, 0.4593, 0.2878], ["Si", 0.914, 0.2414, 0.9776], ["Si", 0.9203, 0.4672, 0.3437], ["O", 0.3844, 0.7322, 0.7317], ["O", 0.9215, 0.0472, 0.6982], ["O", 0.613, 0.1348, 0.0673], ["Si", 0.1149, 0.8511, 0.6433], ["O", 0.8639, 0.9151, 0.8699], ["O", 0.3099, 0.4951, 0.4273], ["Si", 0.5065, 0.5973, 0.1848], ["Si", 0.3053, 0.5476, 0.0161], ["Si", 0.7598, 0.9115, 0.9611], ["O", 0.8139, 0.6882, 0.5875], ["O", 0.1521, 0.9097, 0.761], ["O", 0.5987, 0.7515, 0.6318], ["O", 0.6467, 0.2525, 0.51], ["O", 0.8424, 0.0763, 0.2716], ["O", 0.084, 0.6271, 0.8283], ["O", 0.1537, 0.9964, 0.9763], ["Be", 0.3901, 0.2208, 0.542], ["Si", 0.8811, 0.0494, 0.1443], ["O", 0.2824, 0.4193, 0.9922], ["Si", 0.7303, 0.7558, 0.6748], ["Si", 0.3478, 0.1535, 0.862], ["O", 0.2138, 0.461, 0.7392], ["O", 0.7655, 0.884, 0.6804], ["O", 0.42, 0.6706, 0.5177], ["Si", 0.1526, 0.1373, 0.0168], ["O", 0.3819, 0.0551, 0.2648], ["O", 0.7484, 0.6953, 0.7949], ["O", 0.3057, 0.3249, 0.5861], ["O", 0.8, 0.4651, 0.5726], ["O", 0.6309, 0.3232, 0.9522], ["O", 0.6264, 0.5256, 0.7532], ["O", 0.2743, 0.7024, 0.3498], ["O", 0.8288, 0.2343, 0.872], ["Si", 0.6136, 0.2044, 0.6328], ["Be", 0.2015, 0.1756, 0.4068], ["Be", 0.3081, 0.3682, 0.4522], ["O", 0.0067, 0.4693, 0.6591], ["Si", 0.8517, 0.141, 0.6246], ["O", 0.0134, 0.9899, 0.1479], ["O", 0.5636, 0.926, 0.2433], ["O", 0.9506, 0.9312, 0.3973], ["O", 0.8997, 0.2679, 0.6338], ["O", 0.1953, 0.3012, 0.3971], ["O", 0.4572, 0.9832, 0.0544], ["O", 0.4735, 0.6116, 0.3167], ["Si", 0.6807, 0.4137, 0.2452], ["Be", 0.3403, 0.3162, 0.0347], ["O", 0.4812, 0.1325, 0.89], ["O", 0.9669, 0.3821, 0.4543], ["Be", 0.7084, 0.2866, 0.8595], ["Si", 0.0727, 0.6636, 0.9665], ["Si", 0.9312, 0.4723, 0.9487], ["Si", 0.3868, 0.0317, 0.401], ["Si", 0.5863, 0.2707, 0.0662], ["Si", 0.6033, 0.7215, 0.0023], ["O", 0.3913, 0.5561, 0.1249], ["O", 0.8166, 0.4214, 0.27]]}, "run_times": ["r²SCAN and HSE06 on the channel's crystal in our DFT code (4 atoms): 11 s on 16 vCPUs (Intel Xeon).", "melt, quench and vibrations of the glass with PET-MAD, 6 runs (126 atoms): 2,245 to 2,468 s each on 4 vCPUs (AMD EPYC).", "r²SCAN relaxation of the glass in our DFT code, 6 runs (126 atoms): 110 to 371 s each on 16 vCPUs (AMD EPYC).", "levels of the glass in our DFT code, once with HSE06 and twice with dielectric-dependent PBE0, 6 runs (126 atoms): 200 to 376 s each on 16 vCPUs (AMD EPYC, Intel Xeon).", "melt and quench of the insulator on the channel with PET-MAD, 10 runs (303 atoms): 784 to 2,208 s each on 16 vCPUs (AMD EPYC, Intel Xeon).", "r²SCAN relaxation of the stack in our DFT code, 10 runs (393 atoms): 309 to 665 s each on 16 vCPUs (AMD EPYC, Intel Xeon)."]}